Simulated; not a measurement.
{"formula": "MgBe2TeO6", "space_group": "C2/c", "property": "orbital make-up of the electronic states", "method": {"name": "r²SCAN, with Löwdin's projections of the states", "program": "our DFT code", "known_error": "In our tests on 61 crystals, our DFT code and VASP agreed within 0.05 eV on a centre and 1 point on a share nine times in ten, but another choice of orbitals often changes a share by 10 to 60% of itself, and typically moves a centre by 0.1 eV, or by 0.3 for an early metal's d and 0.7 for a metal's p."}, "notes": ["Our DFT code projects the states on free atoms' orbitals, made orthogonal by Löwdin's method, and our own script averages over energy, so counts and shares are approximate.", "A shell's centre is the mean energy of the middle 80% of its filled states, over all its element's atoms, and its marks are the means around their 10% and 90% points. Its count includes its share of the bonds, so a formally empty shell has one too.", "What a shell has below the lowest energy that is counted, as in the 2s bands of N, O and F, is left out, so its count can be short.", "Energies are from the valence-band top, and states are counted down to −12 eV, or −17 for Te 5s. A shell may have gaps between its marks, so its centre is a mean and needn't be a level. Weight in a distant band can pull a mark far out, and the centre too.", "The shares of the highest filled and the lowest empty state are means over any states that are degenerate with them. Those within 0.3 eV can differ, since a flatter band nearby can outweigh that state.", "The rest of the states lies in shells that aren't named, such as most elements' outer s, or in no orbital, as between the atoms. Most metals' empty p shells aren't projected on, so their neighbours' counts and shares take in part of that weight.", "These states are calculated without spin–orbit coupling, which would split Te 5p.", "The remaining notes are on the crystal's structure and ground state.", "The gap in r²SCAN is typically 20 to 30% too narrow, by our tests."], "values": {"filled_shells": {"Te 5s": {"electrons_per_atom": 0.7, "centre_eV": -9.59, "lower_mark_eV": -9.9, "upper_mark_eV": -8.4}, "Te 5p": {"electrons_per_atom": 1.3, "centre_eV": -5.56, "lower_mark_eV": -6.5, "upper_mark_eV": -3.6}, "O 2p": {"electrons_per_atom": 5.1, "centre_eV": -2.75, "lower_mark_eV": -5.9, "upper_mark_eV": -0.8}}, "shares_within_0.3_eV_of_the_valence_band_top_percent": {"O 2p": 98, "the rest": 2}, "shares_within_0.3_eV_of_the_conduction_band_bottom_percent": {"O 2p": 36, "Te 5s": 29, "the rest": 34}, "shares_of_the_highest_filled_state_percent": {"O 2p": 98, "the rest": 2}, "shares_of_the_lowest_empty_state_percent": {"O 2p": 33, "Te 5s": 29, "the rest": 38}}, "structure": {"cell": {"a": 9.799, "b": 8.363, "c": 5.396, "beta": 113.57}, "sites": [["Mg", "4e", 0, 0.0981, 0.25], ["Be", "8f", 0.2034, 0.4255, 0.1578], ["Te", "4e", 0, 0.7253, 0.25], ["O", "8f", 0.1004, 0.2692, 0.1291], ["O", "8f", 0.1172, 0.0988, 0.6855], ["O", "8f", 0.1522, 0.4367, 0.8151]], "relaxed_in": "r²SCAN", "starting_structure": "a calculated one from the Alexandria database"}, "ground_state": {"method": "r²SCAN", "program": "our DFT code", "energy_above_hull_meV_per_atom": 66, "magnetic_order": "none"}, "run_times": {"this_property": ["Our DFT code, r²SCAN single point with density of states (20 atoms, 80 k-points, 891-point k-mesh for the density of states): 16 s on 16 vCPUs (AMD EPYC)."]}}